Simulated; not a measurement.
{"formula": "CrZrSe3", "space_group": "R-3", "property": "band gap", "method": {"name": "HSE06, without phonons or spin–orbit coupling", "program": "dft", "known_error": "In our tests HSE06 and r²SCAN disagreed on which magnets are half-metals, as on Co₂MnSi and Co₂FeSi, and we have no test of one spin's gap against measurement."}, "notes": ["HSE06 exaggerates a metal's splitting of the spins, and can make a half-metal of one that really has no such gap, or no moments.", "The calculation keeps the crystal's symmetry, so it could miss a gap that needs orbitals or charges to order, or atoms to pair.", "The remaining notes are on the crystal's structure and ground state.", "Without a U, r²SCAN can turn an insulating sulfide or selenide with moments into a metal, as r²SCAN did GaV₄S₈ in our tests, though most such metals had no gap in HSE06 either.", "r²SCAN can give a metal moments that are too large, or that the real one lacks, and can choose the wrong order.", "r²SCAN puts the magnetic metals Cr, Fe and Co too low in energy beside many of their compounds, so this crystal's energy above the hull may be too high."], "caution": "The crystal's structure or ground state is in some doubt; see the notes after the results.", "values": {"band_gap_eV": 0.0, "gap_of_one_spin_eV": 1.89}, "structure": {"cell": {"a": 6.553, "c": 18.258}, "sites": [["Cr", "6c", 0, 0, 0.1599], ["Zr", "6c", 0, 0, 0.341], ["Se", "18f", 0.0109, 0.3504, 0.4201]], "relaxed_in": "r²SCAN", "starting_structure": "a calculated one from the Alexandria database"}, "ground_state": {"method": "r²SCAN", "program": "dft", "energy_above_hull_meV_per_atom": 57, "band_gap_eV": 0.0, "magnetic_order": "ferromagnetic"}, "notes_on_the_results": {"notes": ["The valence and conduction bands overlap, by at least 0.50 eV.", "It is a half-metal in HSE06: the minority spin has a gap of 1.89 eV, with the Fermi level about 1.4 eV above the gap's lower edge.", "In r²SCAN it is a half-metal too.", "The remaining notes are on the crystal's structure and ground state.", "The Cr ions lie on a symmetry axis and, by a rough count from the net moment, may have their d level partly filled, and no run started from a Jahn–Teller distortion that alternates from ion to ion. So r²SCAN could have missed a gap that needs such a distortion, or an order of the orbitals or charges."]}, "run_times": {"this_property": ["HSE06 single point with band energies, 2 runs (10 atoms, 4×4×4 k-mesh, bands at 6 k-points, spin-polarised): 77 to 86 s each on 16 vCPUs (AMD EPYC).", "PBEsol+U single point, 6 runs (10 atoms, 16 k-points, spin-polarised): 6 to 16 s each on 4 vCPUs (AMD EPYC), summing to 72 s.", "PBEsol+U search for the lowest filling of the orbitals (10 atoms, 16 k-points, spin-polarised, light settings): 38 s on 4 vCPUs (AMD EPYC).", "Together these used 51 vCPU-minutes."]}}